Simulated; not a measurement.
{"formula": "RbAg3HfSe4", "space_group": "P-43m", "property": "refractive index and optical absorption", "method": {"name": "r²SCAN+rVV10 by independent particles, moved to HSE06's gap, without excitons, local fields, phonons or spin–orbit coupling", "program": "dft", "known_error": "In our tests on 54 crystals with direct gaps over 1.2 eV, it missed the refractive index measured below the gap by 3% on average, while Abbe numbers were about a quarter too high, and absorption near the edge was often only half the measured."}, "notes": ["The onsets share the error of HSE06's gap. In our tests on nine compounds of Cu with an early transition metal, HSE06 was usually too wide, by 0.3 eV on average, and in two such oxides of Ag it was within 0.25.", "The remaining notes are on the crystal's structure and ground state.", "r²SCAN+rVV10 puts Cu's and Ag's filled d levels too high, so such a compound's gap is typically 0.6 to 1.1 eV too narrow, and can close."], "caution": "Some of these results are doubtful; see the notes after them.", "structure": {"cell": {"a": 6.51}, "sites": [["Rb", "1a", 0, 0, 0], ["Ag", "3c", 0, 0.5, 0.5], ["Hf", "1b", 0.5, 0.5, 0.5], ["Se", "4e", 0.2782, 0.2782, 0.2782]], "relaxed_in": "r²SCAN+rVV10", "starting_structure": "a calculated one from the Open Quantum Materials Database"}, "values": {"refractive_index_at_long_wavelengths": 2.24, "electronic_permittivity": 5.03, "refractive_index_at_589_nm": 2.38, "abbe_number": null, "onset_of_direct_absorption_at_1_per_μm_eV": 2.88, "onset_above_band_gap_eV": 0.78, "onset_of_direct_absorption_at_10_per_μm_eV": 3.92, "direct_absorption_at_589_nm_per_μm": 0, "efficiency_of_an_ideal_solar_cell_0.5_μm_thick_by_direct_absorption_percent": 4.0}, "ground_state": {"method": "r²SCAN+rVV10", "program": "dft", "energy_above_hull_meV_per_atom": 97, "magnetic_order": "none"}, "notes_on_the_results": {"notes": ["Every transition is moved up by 0.77 eV, which makes the least direct gap 2.88 eV, as in HSE06. The band gap in HSE06 is 2.11 eV, and without phonons nothing is absorbed between the two.", "The transition across r²SCAN+rVV10's least direct gap, at Γ, is allowed: its Kane energy 2|p|²/m is 4.56 eV, as a mean over polarisations. That is summed over the 3 transitions within about 0.03 eV of the lowest.", "Up to 10 eV, the mean ε₂, smoothed by 0.1 eV, has peaks of 11 at 4.8 eV, 5.0 at 7.1 eV, 6.0 at 8.0 eV and 4.3 at 9.6 eV.", "The index rises by 0.1298 from 656 to 486 nm, for an Abbe number of 10.6, which doesn't count, since with phonons the crystal would absorb some of that light across its indirect gap.", "Sunlight (AM1.5G) offers 12.4 mA/cm² above the band gap of 2.11 eV, of which a film 500 nm thick on a mirror, with no reflection at its front, absorbs 2.5 by direct transitions. With only the radiative loss of a perfect absorber with that gap, a film's efficiency would be 4.0%. With so indirect a gap a real film also absorbs with a phonon's help, as silicon does, and could be far more efficient."]}, "run_times": {"this_property": ["HSE06 single point with band energies (9 atoms, 54 k-points, bands at 1 k-point): 25 s on 16 vCPUs (Intel Xeon).", "r²SCAN+rVV10 single point with independent-particle optics (9 atoms, 54 k-points, 132 bands, k·p interpolation between the k-points): 68 s on 4 vCPUs (Intel Xeon).", "r²SCAN+rVV10 single point with independent-particle optics (9 atoms, 54 k-points, 1 k-point for the optics, 23 empty bands): 42 s on 4 vCPUs (Intel Xeon).", "Together these used 14 vCPU-minutes."]}}